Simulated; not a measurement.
{"material": "amorphous SiO₂/largely crystalline HfO₂ with an oxide layer of 75% Sm and 25% Ta", "family": "dipole layers between amorphous silica and largely crystalline hafnia", "design": {"dopant": "Sm", "codopant": "Ta", "share": 25}, "added_cations_1e14_per_cm2": {"Sm": 5.44, "Ta": 1.81}, "method": "Learned potentials made this structure. NEP89 quenched the two films, and PET-MAD relaxed them, and then, with every mass set to 25 u, melted the middle of the stack at 5000 K, held it at 3200 K for 4.5 ps, cooled it to 1400 K in 9 ps and then to 100 K, and relaxed it. r²SCAN in our DFT code at 500 eV (PAW, Γ point, dipole correction) then relaxed it for up to 12 steps, towards 0.12 eV/Å. Atoms tagged 0 stayed where the potentials put them, and those tagged 2 moved as one body. The undoped stacks' and crystalline oxides' values were calculated beforehand in our DFT code, with the same PAW files. A threshold shift is the vacuum step of a blank, which is the same stack with a layer of HfO₂, less this stack's. The learned potential is poor for open 4f shells, so it melted Y in place of Sm, and only the DFT relaxation tells the two apart. There Sm is trivalent, with its 4f electrons held in the core, so their levels are left out of the gap.", "check_against_measurements": {"summary": "This method missed its check against measured shifts twice. At first, against the stack with no layer, only three of La, Al, Y, Mg and Sc had the right sign, where four were asked. The blank was brought in after that, and Ti, Ta, Sr and three lanthanides were tried, the last with Y standing in for them in the melt. Differences between layers were then 0.32 V off (root mean square), where 0.25 was allowed and predicting no change gives 0.44. Against the blank, ten of the 11 shifts were too negative, and two of the three measured as positive weren't reproduced. The most negative shift was about twice the largest reported for it, and for the four new elements with negative measured shifts, differences were no better than predicting none. So the check supports a large change's direction, and not its size. Most measured doses are unknown, and two values are inferred from abstracts. The other elements, and the gap, thickness and energy, are unchecked.", "properties": {"threshold shift": {"bar": "missed, with differences between layers 0.32 V off, where 0.25 was allowed and predicting no change gives 0.44, and two of three measured positive shifts not reproduced", "least_change_taken_as_resolved": "0.75 V"}}}, "limits": "There is no silicon channel, gate metal or fixed charge, and the layer was put at the interface by hand. The potentials have no explicit long-range electrostatics. PET-MAD's energies favour large dipoles more than r²SCAN's do, so it probably exaggerates differences between layers. The slab's free faces can set its gap. The melt's height is fixed by an assumed volume for each oxide, which the added thickness mostly repeats.", "caution": "Some of these results are doubtful; see the notes after them.", "zero_of_the_shifts": "The blank only adds HfO₂ to HfO₂, which should shift nothing, yet its vacuum step lies 0.26 ± 0.05 V from that of the stack with no layer, for an unknown cause. So the zero of these shifts is unsure by about that much, and those from the blank were mostly more negative than the measured ones.", "cells": 128, "threshold_shift_V": {"mean": -0.351, "standard_error": 0.07}, "added_thickness_angstrom": {"mean": 2.965, "standard_error": 0.023}, "slab_gap_r2SCAN_plus_HSE06_opening_eV": {"mean": 4.966, "standard_error": 0.047}, "energy_per_cation_from_crystalline_oxide_eV": {"mean": -0.182, "standard_error": 0.029}, "single_cells_shifts_V": [-0.05, -1.58, -0.94, -0.94, -1.27, 1.53, -0.23, -0.62, -0.4, -0.18, -1.67, -0.63, -0.57, -0.41, -1.94, -0.83, -0.97, 0.3, -0.88, 0.17, -1.33, 0.35, 0.62, -1.29, -1.1, 0.61, 0.08, -0.03, -1.78, 0.99, 0.23, -0.93, -1.4, 0.12, -0.23, -1.95, -0.61, 0.25, -0.13, -2.32, -0.28, -0.59, -1.47, 0.23, -0.79, 0.48, -0.45, 1.13, 0.02, -1.02, 0.12, -0.87, -0.47, 0.2, -0.05, 0.93, -1.65, -0.16, -0.86, -0.86, -0.65, 0.19, -0.34, -0.99, -0.2, -0.71, 1.32, 0.09, 0.41, 0.38, -0.02, 0.44, 0.81, 1.09, -0.47, -1.22, -0.35, 0.15, 0.69, -1.01, -0.95, -0.47, -1.62, -2.08, 0.17, -0.68, -0.69, 1.06, -0.48, -0.72, 0.14, -0.46, 0.57, 0.11, 0.3, 0.57, -1.15, -0.54, -1.25, -0.87, 0.11, 0.39, 0.19, -0.58, 0.49, -0.08, 0.11, 0.24, -0.83, -1.77, 0.15, -1.65, 0.23, 0.17, 0.72, -0.15, -0.09, -2.13, -0.36, -0.85, 0.25, -0.0, -0.32, 0.75, 0.32, -0.88, 0.07, -1.67], "report": "Means over 128 cells, each ± its standard error. Of its oxygens, 41% also bind Si and 55% Hf. Its depths have a standard deviation of 2.0 Å.\nTa: effective coordination number 4.9, with Ta–O bonds of 1.94 Å. Of its oxygens, 22% also bind Si and 55% Hf. Its depths have a standard deviation of 1.8 Å.\nAgainst the stack with no layer, Si–O–Si bridges change by −1.8 ± 0.2 a cell, and oxygens on just one Si by +3.7 ± 0.3. Against the blank, whose HfO₂ itself opens about two bridges, they change by +0.2 ± 0.2 and −0.4 ± 0.4.\nThickness added to the stack with no layer: +2.96 ± 0.02 Å. The melt was held 2.93 Å taller, by an assumed 40.4 Å³ for each added cation with its oxygen, so this thickness mostly repeats an input.\nGap of the whole slab: 4.97 ± 0.05 eV, against 5.09 in the blank. It is r²SCAN's mean of 3.94 eV, plus the 1.03 eV that HSE06 adds in 4 of the cells.\nIn r²SCAN the highest filled state lies 95% on O, with 29% in the two unmelted outer layers. In r²SCAN the lowest empty state lies 42% on O, 27% on Hf, 23% on Ta, with 35% in the two unmelted outer layers. A state's shares are as our DFT code divides it among the atoms, and another division would give other shares.\nEnergy to take in a cation from Sm₂O₃ (space group 206, relaxed in r²SCAN in VASP) and Ta₂O₅ (space group 15, relaxed in r²SCAN in VASP): −0.18 ± 0.03 eV. It includes what the fast quench leaves in the glass.\nThe learned potential is poor for open 4f shells, so it melted Y in place of Sm, and only the DFT relaxation tells the two apart. There Sm is trivalent, with its 4f electrons held in the core, so their levels are left out of the gap.\nr²SCAN's root mean square force on the melted atoms was 0.50 eV/Å before it relaxed them. The largest force left in a cell has a median of 0.11 eV/Å, and is at most 1.58.", "notes_on_the_results": {"known_limit": "Where our DFT code holds a lanthanide's 4f shell in the core, it uses pslibrary's PAW files with an added f projector. That projector was set by agreement with VASP, so a repeat in VASP isn't wholly independent. "}, "run_times": ["melt and quench of 2 cells with the learned potential PET-MAD, 64 runs (166 atoms): 3,091 to 5,809 s each on 4 vCPUs (AMD EPYC, Intel Xeon).", "r²SCAN relaxation in our DFT code, 128 runs (166 atoms): 147 to 1,119 s each on 16 vCPUs (AMD EPYC, Intel Xeon).", "HSE06 single point in our DFT code, 4 runs (166 atoms): 480 to 665 s each on 16 vCPUs (AMD EPYC)."]}